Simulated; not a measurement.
{"formula": "KAmSiS4", "space_group": "P2_1", "property": "orbital make-up of the electronic states", "method": {"name": "r²SCAN+rVV10, with Löwdin's projections of the states", "program": "our DFT code", "known_error": "In our tests on 61 crystals, our DFT code and VASP agreed within 0.05 eV on a centre and 1 point on a share nine times in ten, but another choice of orbitals often changes a share by 10 to 60% of itself, and typically moves a centre by 0.1 eV, or by 0.3 for an early metal's d and 0.7 for a metal's p."}, "notes": ["Our DFT code projects the states on free atoms' orbitals, made orthogonal by Löwdin's method, and our own script averages over energy, so counts and shares are approximate.", "A shell's centre is the mean energy of the middle 80% of its filled states, over all its element's atoms, and its marks are the means around their 10% and 90% points. Its count includes its share of the bonds, so a formally empty shell has one too.", "Energies are from the valence-band top, and states are counted down to −12 eV, or −17 for K 3p, Am 6d, Si 3p and S 3p. A shell may have gaps between its marks, so its centre is a mean and needn't be a level. Weight in a distant band can pull a mark far out, and the centre too.", "In reality the 5f states of Am are much changed by spin–orbit coupling and by correlation, which are left out, so their figures are only a rough guide.", "The shares of the highest filled and the lowest empty state are means over any states that are degenerate with them. Those within 0.3 eV can differ, since a flatter band nearby can outweigh that state.", "The rest of the states lies in shells that aren't named, such as most elements' outer s, or in no orbital, as between the atoms. Most metals' empty p shells aren't projected on, so their neighbours' counts and shares take in part of that weight.", "The d shell of Am is wide enough to take in part of the neighbours' states, so its weight in the filled states can be too high.", "The remaining notes are on the crystal's structure and ground state.", "Nearly all the compounds of Am from which the hull is built are copies of like elements' compounds, so a missing competing phase is likelier than usual.", "A partly filled 5f shell has several states in r²SCAN, and a calculation can end in one that is up to 0.1 eV per atom above the lowest, with another gap and another ranking of the magnetic orders. In our tests against measurement, r²SCAN bound trivalent americium too weakly, by about 0.8 eV for each Am atom, and tetravalent by 0.4. So it can make americium divalent where it really isn't.", "The ground state's moments on americium are the spins alone, without the orbital moments that spin–orbit coupling brings. In trivalent americium, the usual kind, the orbital moment cancels the spin, so americium may really have no moment.", "r²SCAN puts the filled 5f levels of americium too high and the empty ones too low, so the real gap may be much wider than r²SCAN's.", "The ground state's two gaps alone don't show whether spin–orbit coupling has inverted the bands.", "r²SCAN+rVV10 can choose the wrong magnetic order, or give one to a crystal that really has none."], "caution": "The crystal's structure or ground state is in some doubt; see the notes after the results.", "structure": {"cell": {"a": 6.495, "b": 6.641, "c": 8.47, "beta": 107.64}, "sites": [["K", "2a", 0.2299, 0, 0.4341], ["Am", "2a", 0.2654, 0.0297, 0.9445], ["Si", "2a", 0.285, 0.4833, 0.1829], ["S", "2a", 0.0918, 0.4792, 0.3418], ["S", "2a", 0.0856, 0.4362, 0.9351], ["S", "2a", 0.4722, 0.7504, 0.2099], ["S", "2a", 0.4781, 0.7518, 0.7708]], "relaxed_in": "r²SCAN+rVV10", "starting_structure": "a guess, made by putting other elements into another crystal's structure, with its cell estimated from like compounds, by learned potentials and a fit to DFT's volumes"}, "values": {"filled_shells": {"K 3p": {"electrons_per_atom": 6.0, "centre_eV": -13.34, "lower_mark_eV": -13.4, "upper_mark_eV": -13.1}, "Am 6d": {"electrons_per_atom": 1.9, "centre_eV": null, "lower_mark_eV": null, "upper_mark_eV": -1.4}, "Am 5f": {"electrons_per_atom": 6.3, "centre_eV": -0.8, "lower_mark_eV": -1.8, "upper_mark_eV": -0.3}, "Si 3p": {"electrons_per_atom": 2.2, "centre_eV": null, "lower_mark_eV": null, "upper_mark_eV": -3.5}, "S 3p": {"electrons_per_atom": 4.7, "centre_eV": -2.47, "lower_mark_eV": -4.9, "upper_mark_eV": -1.1}}, "shares_within_0.3_eV_of_the_valence_band_top_percent": {"Am 5f": 70, "S 3p": 27, "Am 6d": 1, "the rest": 2}, "shares_within_0.3_eV_of_the_conduction_band_bottom_percent": {"Am 5f": 75, "S 3p": 21, "Am 6d": 2, "the rest": 2}, "shares_of_the_highest_filled_state_percent": {"Am 5f": 57, "S 3p": 38, "Am 6d": 2, "the rest": 2}, "shares_of_the_lowest_empty_state_percent": {"Am 5f": 82, "S 3p": 13, "Am 6d": 3, "the rest": 2}, "other_spins_edge_below_the_valence_band_top_eV": 0.7, "other_spins_edge_above_the_conduction_band_bottom_eV": 2.63, "top_and_bottom_have_opposite_spins": false}, "ground_state": {"method": "r²SCAN+rVV10", "program": "our DFT code", "energy_above_hull_meV_per_atom": 0, "magnetic_order": "ferromagnetic", "kind_of_order_is_decided_in_this_method": false}, "notes_on_the_results": {"notes": ["Part of Am 6d lies far down, among the s bands, which pull its lower mark down to −13.0 eV, and can pull its centre too, which comes out at −4.93 eV, so neither is given as a value.", "Part of Si 3p lies far down, among the s bands, which pull its lower mark down to −12.5 eV, and can pull its centre too, which comes out at −6.93 eV, so neither is given as a value.", "The highest energy at which K 3p holds most of the states is −13.19 eV, and the next band begins 0.40 eV above that.", "The remaining notes are on the crystal's structure and ground state.", "The magnetic order is undecided, since the lowest states are too close to rank with confidence."]}, "run_times": {"this_property": ["Our DFT code, r²SCAN+rVV10 single point with density of states (14 atoms, 100 k-points, 567-point k-mesh for the density of states, spin-polarised): 1.7 min on 16 vCPUs (AMD EPYC)."]}}